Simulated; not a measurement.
{"formula": "ZrOTe", "space_group": "P4/nmm", "property": "self-trapping of a carrier as a small polaron", "of": {"carrier": "hole"}, "method": {"name": "r²SCAN+rVV10 supercell at one k-point, searched from several distortions in PBEsol, with the carrier's self-interaction avoided by taking its energy from an orbital of the distorted, neutral cell and its forces from a run with a twentieth of it", "program": "VASP 6.6.1, with our DFT code for the permittivities", "known_error": "In 34 cases in oxides and halides, of which only three were free holes, it agreed with measurement on whether a carrier traps itself."}, "notes": ["A starting distortion around a single atom was calculated for Te, Zr and O.", "The values leave out spin–orbit coupling.", "The remaining notes are on the crystal's structure and ground state.", "With spin–orbit coupling a gap in r²SCAN+rVV10 is usually too narrow, so it needn't be nearer the real one than the gap without."], "caution": "The crystal's structure or ground state is in some doubt; see the notes after the results.", "values": {"trapping_energy_eV": 0.0}, "structure": {"origin_choice": 2, "cell": {"a": 3.646, "c": 8.987}, "sites": [["Zr", "2c", 0.25, 0.25, 0.1334], ["O", "2a", 0.75, 0.25, 0], ["Te", "2c", 0.25, 0.25, 0.6818]], "relaxed_in": "r²SCAN+rVV10", "starting_structure": "a calculated one from the Alexandria database"}, "ground_state": {"method": "r²SCAN+rVV10", "program": "our DFT code", "energy_above_hull_meV_per_atom": 21, "magnetic_order": "none"}, "notes_on_the_results": {"notes": ["The supercell has 48 atoms, and its images lie 10.3 Å apart. In that cell, at one mean-value k-point, away from Γ, VASP relaxed five starting distortions with PBEsol, in which none bound the hole, and then the likeliest of them with r²SCAN+rVV10. In r²SCAN+rVV10, at that k-point, the undistorted cell's highest filled orbital is 66% on Te, 21% on Zr and 13% on O, counting only what lies within spheres about the atoms.", "No self-trapped hole was found. From the likeliest starting structure it spread too far to count as localised in both functionals, even when the forces that it exerts on the atoms were artificially increased. So the trapping energy is given as 0. A large polaron, wider than the cell, isn't ruled out.", "The remaining notes are on the crystal's structure and ground state.", "At its size, the gap in r²SCAN+rVV10 is typically 20 to 40% too narrow, by our tests, and can be under half the real one."]}, "run_times": {"this_property": ["Our DFT code, r²SCAN single point, 2 runs (6 atoms): 6 s (100 k-points) and 6 s (294 k-points) on 4 vCPUs (AMD EPYC).", "Our DFT code, r²SCAN single point with band energies, 2 runs (6 atoms, 196 k-points): 7 s (bands at 17 k-points) and 11 s (bands at 123 k-points) on 4 vCPUs (AMD EPYC).", "Our DFT code, r²SCAN DFPT Γ-point phonons, permittivity and Born charges with their ground state (6 atoms, 196 k-points, 1,176-point k-mesh for the density and further k-points of its own for the field's response): 56 s on 16 vCPUs (Intel Xeon)."]}}